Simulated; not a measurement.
{"formula": "Na2PdRh2Se6", "space_group": "C2/m", "property": "spin–orbit splittings at the band edges", "method": {"name": "r²SCAN with spin–orbit coupling", "program": "dft", "known_error": "In our tests on 11 semiconductors with no atom heavier than tellurium, r²SCAN's split-off energies were typically 5% under the measured ones (in Carrier and Wei, arXiv:cond-mat/0403409), while its gaps are usually too narrow, and its spin splittings have had only one test against measurement (Sakano et al., arXiv:1205.3005)."}, "notes": ["The bands, and so the gap, were made self-consistent with spin–orbit coupling, with no atom moved.", "The crystal has an inversion, which with time reversal keeps every level twofold, so no band's spins are split.", "Coordinates of k are in the reciprocal axes of the conventional cell."], "values": {"r²SCAN_gap_without_the_coupling_eV": 0.59, "r²SCAN_gap_with_the_coupling_eV": 0.58, "valence_top_at": "zone-boundary point k = (0, 1, 0)", "conduction_bottom_at": "near k = (0.27, 0.77, 0.23)", "valence_spin_splitting_meV": 0, "valence_spin_splitting_coefficient_α_eV_Å": 0, "conduction_spin_splitting_meV": 0, "conduction_spin_splitting_coefficient_α_eV_Å": 0}, "structure": {"cell": {"a": 6.466, "b": 11.231, "c": 7.08, "beta": 107.39}, "sites": [["Na", "4g", 0, 0.163, 0], ["Pd", "2c", 0, 0, 0.5], ["Rh", "4h", 0, 0.3323, 0.5], ["Se", "4i", 0.2726, 0, 0.3075], ["Se", "8j", 0.2295, 0.168, 0.6892]], "relaxed_in": "r²SCAN", "starting_structure": "a calculated one from the Alexandria database"}, "ground_state": {"method": "r²SCAN", "program": "dft", "energy_above_hull_meV_per_atom": 21, "magnetic_order": "none"}, "notes_on_the_results": {"notes": ["Without the coupling, neither edge is a threefold level that lies clear of the other bands, so no split-off energy is given.", "The remaining notes are on the crystal's structure and ground state.", "At its size, the gap in r²SCAN is typically 20 to 40% too narrow, by our tests, and can be under half the real one."]}, "run_times": {"this_property": ["r²SCAN+SOC single point with band energies (11 atoms, 80 k-points, with a search for the band edges over many further k-points): 23 s on 16 vCPUs (Intel Xeon)."]}}